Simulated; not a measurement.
{"formula": "BaAg2SiTe2Se2", "space_group": "C2", "property": "orbital make-up of the electronic states", "method": {"name": "r²SCAN+rVV10, with Löwdin's projections of the states", "program": "our DFT code", "known_error": "In our tests on 61 crystals, our DFT code and VASP agreed within 0.05 eV on a centre and 1 point on a share nine times in ten, but another choice of orbitals often changes a share by 10 to 60% of itself, and typically moves a centre by 0.1 eV, or by 0.3 for an early metal's d and 0.7 for a metal's p."}, "notes": ["Our DFT code projects the states on free atoms' orbitals, made orthogonal by Löwdin's method, and our own script averages over energy, so counts and shares are approximate.", "A shell's centre is the mean energy of the middle 80% of its filled states, over all its element's atoms, and its marks are the means around their 10% and 90% points. Its count includes its share of the bonds, so a formally empty shell has one too.", "The shares of the highest filled and the lowest empty state are means over any states that are degenerate with them. Those within 0.3 eV can differ, since a flatter band nearby can outweigh that state.", "The rest of the states lies in shells that aren't named, such as most elements' outer s, or in no orbital, as between the atoms. Most metals' empty p shells aren't projected on, so their neighbours' counts and shares take in part of that weight.", "The empty d shell of Ba is projected on for the shares, and not for the counts.", "The d shell of Ba is wide enough to take in part of the neighbours' states, so its weight in the filled states can be too high.", "These states are calculated without spin–orbit coupling, which would split Ba 5p, Se 4p and Te 5p.", "The remaining notes are on the crystal's structure and ground state.", "r²SCAN+rVV10 puts Cu's and Ag's filled d levels too high, so such a compound's gap is typically 0.6 to 1.1 eV too narrow, and can close."], "structure": {"cell": {"a": 11.066, "b": 7.458, "c": 7.248, "beta": 129.98}, "sites": [["Ag", "4c", 0.1793, 0, 0.1977], ["Ba", "2a", 0, 0.4859, 0], ["Si", "2b", 0, 0.0245, 0.5], ["Te", "4c", 0.1539, 0.8118, 0.8509], ["Se", "4c", 0.1618, 0.195, 0.4782]], "relaxed_in": "r²SCAN+rVV10", "starting_structure": "a calculated one from the Open Quantum Materials Database"}, "values": {"filled_shells": {"Ag 4d": {"electrons_per_atom": 9.9, "centre_eV": -4.67, "lower_mark_eV": -5.6, "upper_mark_eV": -3.3}, "Ba 5p": {"electrons_per_atom": 6.0, "centre_eV": -14.21, "lower_mark_eV": -14.6, "upper_mark_eV": -13.5}, "Si 3p": {"electrons_per_atom": 2.4, "centre_eV": null, "lower_mark_eV": null, "upper_mark_eV": -3.4}, "Te 5s": {"electrons_per_atom": 1.8, "centre_eV": -11.84, "lower_mark_eV": -12.9, "upper_mark_eV": -7.4}, "Te 5p": {"electrons_per_atom": 4.7, "centre_eV": -3.32, "lower_mark_eV": -6.1, "upper_mark_eV": -1.6}, "Se 4p": {"electrons_per_atom": 4.8, "centre_eV": -3.81, "lower_mark_eV": -6.5, "upper_mark_eV": -1.9}}, "shares_within_0.3_eV_of_the_valence_band_top_percent": {"Te 5p": 46, "Se 4p": 27, "Ag 4d": 19, "Si 3p": 1, "Ba 5d": 1, "the rest": 6}, "shares_within_0.3_eV_of_the_conduction_band_bottom_percent": {"Ba 5d": 27, "Te 5p": 19, "Se 4p": 12, "Ag 4d": 2, "Si 3p": 2, "the rest": 37}, "shares_of_the_highest_filled_state_percent": {"Te 5p": 48, "Se 4p": 28, "Ag 4d": 20, "the rest": 4}, "shares_of_the_lowest_empty_state_percent": {"Ba 5d": 30, "Te 5p": 18, "Se 4p": 12, "Ag 4d": 3, "Si 3p": 1, "the rest": 38}}, "ground_state": {"method": "r²SCAN+rVV10", "program": "our DFT code", "energy_above_hull_meV_per_atom": 47, "magnetic_order": "none"}, "notes_on_the_results": {"notes": ["Part of Si 3p lies far down, among the s bands, which pull its lower mark down to −13.5 eV, and can pull its centre too, which comes out at −6.66 eV, so neither is given as a value.", "Energies are from the valence-band top, and states are counted down to −12 eV, or −17 for Ba 5p, Si 3p, Te 5s, Te 5p and Se 4p. A shell may have gaps between its marks, so its centre is a mean and needn't be a level. Weight in a distant band can pull a mark far out, and the centre too.", "The highest energy at which Ba 5p holds most of the states is −13.60 eV, and the next band begins 1.05 eV above that."]}, "run_times": {"this_property": ["Our DFT code, r²SCAN+rVV10 single point with density of states, 2 runs (8 atoms, 6×6×6 k-mesh, 11×11×11 k-mesh for the density of states): 66 to 67 s each on 16 vCPUs (AMD EPYC).", "Of these, the runs added for the analysis of the shells (methods run: r²SCAN+rVV10) used 18 vCPU-minutes.", "Of these, the runs added for the analysis of the band edges (methods run: r²SCAN+rVV10) used 18 vCPU-minutes.", "A calculation may also rest on runs that weren't added for it."]}}